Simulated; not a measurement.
{"pair": "Be–B", "atomic_numbers": [4, 5], "series": ["Short-range repulsion between Be and another atom", "Short-range repulsion between B and another atom"], "about": "The energy of two neutral atoms as they're pushed together, over that of the separate atoms in the same method. It sets how an ion scatters and slows in plasma etching, sputtering and implantation. Each value is that of the lowest electronic state found with the nuclei at rest. A real collision can be too fast to stay in that state, and can eject electrons, and in a solid the neighbours change the last few eV.", "method": "All-electron calculations in PySCF, spin-unrestricted, with scalar relativity (spin-free X2C), Gaussian nuclei, density fitting and no spin–orbit coupling. The basis is Dyall's uncontracted all-electron triple-zeta one, to which we added even-tempered diffuse functions, and d and f functions in its gaps. It has no counterpoise correction. Of the functionals, r²SCAN is the main one, and only ωB97M-V has a term for dispersion.", "search": "At each distance r²SCAN searched the spins and the numbers of filled σ, π, δ and φ orbitals, in the like double-zeta basis, with real orbitals and the symmetry C2v. It moved one electron at a time, tried the neighbouring distances' configurations and orbitals, and tried opposite spins on the two atoms. The other methods ranked up to twelve of its configurations within 2 eV of its lowest, in that basis. Its own lowest few and each of theirs were then run in the triple-zeta basis, where each method gives its lowest. They all start from r²SCAN's orbitals, so they can miss a state that it puts higher or lacks, as where Hartree–Fock would part the two spins further, or slide into another of the same symmetry. No solution's stability was tested, so one may be a saddle point, and too high. For each free atom, up to eight within 2 eV were run in every method. A d-block atom was also run from every high-spin filling of its s and d orbitals, and of their hybrids. Under about 100 eV, Hartree–Fock then made a like search of its own for the pair, and gives the lower of its two results. MP2 and CCSD(T) weren't run on that search's states.", "correlated_methods": "CCSD(T) is unrestricted MP2 in the triple-zeta basis, plus the difference between CCSD(T) and MP2 in the double-zeta one, without its highest empty orbitals. For the pair it's the lowest over the configurations that are lowest in r²SCAN, ωB97M-V or MP2. A run with an amplitude over 0.6 has broken down, and isn't counted, for the pair or for an atom. CCSD(T) also needs the same Hartree–Fock determinant in both bases. So under 100 eV it isn't given where a jump in the difference between their MP2 correlation energies suggests otherwise, as at about 0.2% of points. MP2 and CCSD(T) correlate all 9 electrons.", "formulas": "ZBL, Kr–C and Molière aren't calculations of this pair. They're the general screened Coulomb formulas that simulators of sputtering and implantation use, with the last two on Firsov's screening length, as in SDTrimSP's manual (Mutzke et al., report IPP 2019-02).", "numerical_checks": "A sample of 89 pairs was searched again, about twice as widely. Atoms with open d shells are the hardest to search, and there is one such atom in 39 of those pairs, and two in 14. Of the sample's 1845 distances, the second search was over 0.05 eV lower at 5 (at worst by 0.08 eV, for Mg–La at 2.2 Å, or 4% of its energy of 2.11 eV), and the first at 4 (at worst by 0.12 eV, for Br–Zr at 2 Å, or 7.1% of its energy of -1.67 eV). At 24 test geometries of 12 pairs, a much finer grid, exact integrals on the same density, and dropping fewer nearly dependent functions each moved r²SCAN's repulsion by at most 0.004 eV, and at most 0.7%.", "lab_check": "This sort of pair hasn't been checked against measurements, which we have only for pairs of noble gases. Pairs of noble gases missed our check against 26 curves of 14 pairs, which were fitted to the scattering of fast beams between 1954 and 1974, and mostly come from one review (Leonas, Sov. Phys. Usp. 15, 266 (1973)). At the middles of those curves, from 0.4 to 78 eV, r²SCAN's closest approach is off by a mean 5.4% (the mark was 5%, the signed mean is +3.7% and the worst 13%), CCSD(T)'s by 5.4% and the ZBL formula's by 9.7%. In its changes between pairs, of a mean 0.61 Å, r²SCAN is off by 21% (the mark was a third), with the right sign in 219 of the 222 over 0.1 Å.", "free_atoms_in_r²SCAN": {"Be": {"spin": 0, "highest_filled_level_eV": -5.75}, "B": {"spin": 1, "highest_filled_level_eV": -4.58}}, "energies_eV": [{"distance_Å": 0.05, "r²SCAN": 4340.3, "LDA": 4341.5, "PBE0": 4340.9, "ωB97M-V": 4340.5, "Hartree–Fock": 4344.0, "MP2": 4340.9, "CCSD(T)": 4341.8, "ZBL": 4192.1, "Kr–C": 4431.7, "Molière": 4227.1}, {"distance_Å": 0.07, "r²SCAN": 2807.8, "LDA": 2807.9, "PBE0": 2808.4, "ωB97M-V": 2808.2, "Hartree–Fock": 2811.7, "MP2": 2808.6, "CCSD(T)": 2809.5, "ZBL": 2682.6, "Kr–C": 2875.5, "Molière": 2735.0}, {"distance_Å": 0.1, "r²SCAN": 1721.0, "LDA": 1719.8, "PBE0": 1721.8, "ωB97M-V": 1721.9, "Hartree–Fock": 1725.6, "MP2": 1722.4, "CCSD(T)": 1723.3, "ZBL": 1613.1, "Kr–C": 1757.3, "Molière": 1672.5}, {"distance_Å": 0.125, "r²SCAN": 1245.1, "LDA": 1243.3, "PBE0": 1246.0, "ωB97M-V": 1246.3, "Hartree–Fock": 1250.2, "MP2": 1247.0, "CCSD(T)": 1247.9, "ZBL": 1147.6, "Kr–C": 1264.3, "Molière": 1205.4}, {"distance_Å": 0.15, "r²SCAN": 942.6, "LDA": 940.5, "PBE0": 943.6, "ωB97M-V": 944.0, "Hartree–Fock": 948.0, "MP2": 944.8, "CCSD(T)": 945.7, "ZBL": 855.8, "Kr–C": 952.8, "Molière": 910.0}, {"distance_Å": 0.2, "r²SCAN": 584.1, "LDA": 581.7, "PBE0": 584.8, "ωB97M-V": 585.2, "Hartree–Fock": 588.8, "MP2": 586.0, "CCSD(T)": 586.8, "ZBL": 521.4, "Kr–C": 593.0, "Molière": 567.7}, {"distance_Å": 0.25, "r²SCAN": 383.4, "LDA": 381.2, "PBE0": 383.9, "ωB97M-V": 384.2, "Hartree–Fock": 387.2, "MP2": 384.8, "CCSD(T)": 385.5, "ZBL": 343.6, "Kr–C": 399.9, "Molière": 383.7}, {"distance_Å": 0.3, "r²SCAN": 261.0, "LDA": 258.9, "PBE0": 261.3, "ωB97M-V": 261.6, "Hartree–Fock": 264.0, "MP2": 261.9, "CCSD(T)": 262.6, "ZBL": 238.2, "Kr–C": 284.3, "Molière": 273.8}, {"distance_Å": 0.35, "r²SCAN": 183.0, "LDA": 181.1, "PBE0": 183.3, "ωB97M-V": 183.5, "Hartree–Fock": 185.6, "MP2": 183.7, "CCSD(T)": 184.4, "ZBL": 171.4, "Kr–C": 209.9, "Molière": 203.5}, {"distance_Å": 0.4, "r²SCAN": 132.0, "LDA": 130.2, "PBE0": 132.3, "ωB97M-V": 132.5, "Hartree–Fock": 134.3, "MP2": 132.6, "CCSD(T)": 133.3, "ZBL": 126.8, "Kr–C": 159.4, "Molière": 156.0}, {"distance_Å": 0.45, "r²SCAN": 97.95, "LDA": 96.24, "PBE0": 98.17, "ωB97M-V": 98.4, "Hartree–Fock": 100.1, "MP2": 98.51, "CCSD(T)": 99.1, "ZBL": 95.93, "Kr–C": 123.6, "Molière": 122.6}, {"distance_Å": 0.5, "r²SCAN": 74.69, "LDA": 73.06, "PBE0": 74.89, "ωB97M-V": 75.12, "Hartree–Fock": 76.69, "MP2": 75.23, "CCSD(T)": 75.79, "ZBL": 73.95, "Kr–C": 97.55, "Molière": 98.27}, {"distance_Å": 0.6, "r²SCAN": 46.83, "LDA": 45.4, "PBE0": 46.98, "ωB97M-V": 47.22, "Hartree–Fock": 48.63, "MP2": 47.36, "CCSD(T)": 47.85, "ZBL": 45.96, "Kr–C": 63.24, "Molière": 66.16}, {"distance_Å": 0.7, "r²SCAN": 31.67, "LDA": 30.54, "PBE0": 31.81, "ωB97M-V": 32.05, "Hartree–Fock": 33.3, "MP2": 32.2, "CCSD(T)": 32.64, "ZBL": 29.96, "Kr–C": 42.7, "Molière": 46.61}, {"distance_Å": 0.8, "r²SCAN": 22.15, "LDA": 21.28, "PBE0": 22.28, "ωB97M-V": 22.52, "Hartree–Fock": 23.63, "MP2": 22.65, "CCSD(T)": 23.05, "ZBL": 20.25, "Kr–C": 29.76, "Molière": 33.88}, {"distance_Å": 0.9, "r²SCAN": 15.37, "LDA": 14.63, "PBE0": 15.46, "ωB97M-V": 15.7, "Hartree–Fock": 16.75, "MP2": 15.81, "CCSD(T)": 16.19, "ZBL": 14.09, "Kr–C": 21.27, "Molière": 25.19}, {"distance_Å": 1.0, "r²SCAN": 10.35, "LDA": 9.637, "PBE0": 10.4, "ωB97M-V": 10.63, "Hartree–Fock": 11.66, "MP2": 10.71, "CCSD(T)": 11.09, "ZBL": 10.03, "Kr–C": 15.52, "Molière": 19.05}, {"distance_Å": 1.1, "r²SCAN": 6.307, "LDA": 5.881, "PBE0": 6.579, "ωB97M-V": 7.003, "Hartree–Fock": 7.444, "MP2": 6.94, "CCSD(T)": 7.352, "ZBL": 7.272, "Kr–C": 11.53, "Molière": 14.58}, {"distance_Å": 1.2, "r²SCAN": 3.159, "LDA": 2.811, "PBE0": 3.453, "ωB97M-V": 4.022, "Hartree–Fock": 4.235, "MP2": 3.832, "CCSD(T)": 4.263, "ZBL": 5.357, "Kr–C": 8.694, "Molière": 11.28}, {"distance_Å": 1.3, "r²SCAN": 1.077, "LDA": 0.788, "PBE0": 1.39, "ωB97M-V": 1.978, "Hartree–Fock": 2.121, "MP2": 1.791, "CCSD(T)": 2.223, "ZBL": 3.999, "Kr–C": 6.643, "Molière": 8.79}, {"distance_Å": 1.4, "r²SCAN": -0.227, "LDA": -0.471, "PBE0": 0.104, "ωB97M-V": 0.709, "Hartree–Fock": 0.812, "MP2": 0.527, "CCSD(T)": 0.949, "ZBL": 3.019, "Kr–C": 5.132, "Molière": 6.897}, {"distance_Å": 1.5, "r²SCAN": -0.98, "LDA": -1.191, "PBE0": -0.631, "ωB97M-V": -0.009, "Hartree–Fock": 0.055, "MP2": -0.188, "CCSD(T)": 0.218, "ZBL": 2.303, "Kr–C": 4.004, "Molière": 5.44}], "closest_approach": {"about": "The turning point of a head-on collision with that energy in the centre-of-mass frame, by interpolating each method's energies.", "values": [{"energy_eV": 1, "distance_Å": {"r²SCAN": 1.305, "LDA": 1.287, "PBE0": 1.325, "ωB97M-V": 1.374, "Hartree–Fock": 1.383, "MP2": 1.357, "CCSD(T)": 1.395, "ZBL": 1.83, "Kr–C": 2.119, "Molière": 2.264}, "formulas'_errors_in_%_of_r²SCAN's_distance": {"ZBL": 40.3, "Kr–C": 62.4, "Molière": 73.5}, "of_the_methods_but_Hartree–Fock": {"spread_in_%_of_r²SCAN's_distance": 8.3, "against_ZBL": "all stop the atoms closer together"}}, {"energy_eV": 3, "distance_Å": {"r²SCAN": 1.206, "LDA": 1.193, "PBE0": 1.219, "ωB97M-V": 1.245, "Hartree–Fock": 1.253, "MP2": 1.236, "CCSD(T)": 1.257, "ZBL": 1.402, "Kr–C": 1.621, "Molière": 1.76}, "formulas'_errors_in_%_of_r²SCAN's_distance": {"ZBL": 16.2, "Kr–C": 34.4, "Molière": 45.9}, "of_the_methods_but_Hartree–Fock": {"spread_in_%_of_r²SCAN's_distance": 5.3, "against_ZBL": "all stop the atoms closer together"}}, {"energy_eV": 10, "distance_Å": {"r²SCAN": 1.008, "LDA": 0.992, "PBE0": 1.009, "ωB97M-V": 1.015, "Hartree–Fock": 1.037, "MP2": 1.017, "CCSD(T)": 1.026, "ZBL": 1.001, "Kr–C": 1.15, "Molière": 1.248}, "formulas'_errors_in_%_of_r²SCAN's_distance": {"ZBL": -0.7, "Kr–C": 14.1, "Molière": 23.8}, "of_the_methods_but_Hartree–Fock": {"spread_in_%_of_r²SCAN's_distance": 3.5, "against_ZBL": "they disagree on the sign"}}, {"energy_eV": 30, "distance_Å": {"r²SCAN": 0.715, "LDA": 0.705, "PBE0": 0.716, "ωB97M-V": 0.718, "Hartree–Fock": 0.73, "MP2": 0.72, "CCSD(T)": 0.724, "ZBL": 0.7, "Kr–C": 0.798, "Molière": 0.84}, "formulas'_errors_in_%_of_r²SCAN's_distance": {"ZBL": -2.1, "Kr–C": 11.6, "Molière": 17.6}, "of_the_methods_but_Hartree–Fock": {"spread_in_%_of_r²SCAN's_distance": 2.6, "against_ZBL": "all stop the atoms farther apart"}}, {"energy_eV": 100, "distance_Å": {"r²SCAN": 0.4464, "LDA": 0.4434, "PBE0": 0.4468, "ωB97M-V": 0.4472, "Hartree–Fock": 0.4501, "MP2": 0.4474, "CCSD(T)": 0.4484, "ZBL": 0.4423, "Kr–C": 0.4946, "Molière": 0.4959}, "formulas'_errors_in_%_of_r²SCAN's_distance": {"ZBL": -0.9, "Kr–C": 10.8, "Molière": 11.1}, "of_the_methods_but_Hartree–Fock": {"spread_in_%_of_r²SCAN's_distance": 1.1, "against_ZBL": "all stop the atoms farther apart"}}, {"energy_eV": 300, "distance_Å": {"r²SCAN": 0.2814, "LDA": 0.2805, "PBE0": 0.2816, "ωB97M-V": 0.2817, "Hartree–Fock": 0.2828, "MP2": 0.2819, "CCSD(T)": 0.2822, "ZBL": 0.2678, "Kr–C": 0.2917, "Molière": 0.2858}, "formulas'_errors_in_%_of_r²SCAN's_distance": {"ZBL": -4.8, "Kr–C": 3.7, "Molière": 1.6}, "of_the_methods_but_Hartree–Fock": {"spread_in_%_of_r²SCAN's_distance": 0.6, "against_ZBL": "all stop the atoms farther apart"}}, {"energy_eV": 1000, "distance_Å": {"r²SCAN": 0.1445, "LDA": 0.1443, "PBE0": 0.1446, "ωB97M-V": 0.1446, "Hartree–Fock": 0.145, "MP2": 0.1447, "CCSD(T)": 0.1447, "ZBL": 0.1363, "Kr–C": 0.1455, "Molière": 0.1412}, "formulas'_errors_in_%_of_r²SCAN's_distance": {"ZBL": -5.6, "Kr–C": 0.7, "Molière": -2.2}, "of_the_methods_but_Hartree–Fock": {"spread_in_%_of_r²SCAN's_distance": 0.3, "against_ZBL": "all stop the atoms farther apart"}}, {"energy_eV": 3000, "distance_Å": {"r²SCAN": 0.0666, "LDA": 0.0666, "PBE0": 0.0666, "ωB97M-V": 0.0666, "Hartree–Fock": 0.0667, "MP2": 0.0666, "CCSD(T)": 0.0666, "ZBL": 0.0645, "Kr–C": 0.0678, "Molière": 0.0653}, "formulas'_errors_in_%_of_r²SCAN's_distance": {"ZBL": -3.2, "Kr–C": 1.8, "Molière": -2.0}, "of_the_methods_but_Hartree–Fock": {"spread_in_%_of_r²SCAN's_distance": 0.0, "against_ZBL": "all stop the atoms farther apart"}}]}, "momentum_transfer_cross_section": {"about": "The classical scattering integral of 1 − cos θ over the impact area, at that energy in the centre-of-mass frame, by our own quadrature. A calculated curve counts only where it's positive, so the pair's attraction is left out. The nuclear stopping is the energy that the moving atom loses to one at rest, integrated over the impact area, and so is that area times half its loss in a head-on collision. It's for the elements' mean masses, and leaves out electronic stopping.", "values": [{"energy_eV": 100, "area_Å²": {"r²SCAN": 0.886, "LDA": 0.867, "PBE0": 0.887, "ωB97M-V": 0.888, "Hartree–Fock": 0.909, "MP2": 0.891, "CCSD(T)": 0.896, "ZBL": 0.853, "Kr–C": 1.09, "Molière": 1.15}, "formulas'_errors_in_%_of_r²SCAN's_area": {"ZBL": -3.7, "Kr–C": 22.9, "Molière": 29.6}, "nuclear_stopping": {"Be on B": {"energy_in_the_laboratory_eV": 183, "eV_Å²": {"r²SCAN": 80.5, "ZBL": 77.6}}, "B on Be": {"energy_in_the_laboratory_eV": 220, "eV_Å²": {"r²SCAN": 96.6, "ZBL": 93.1}}}}, {"energy_eV": 300, "area_Å²": {"r²SCAN": 0.363, "LDA": 0.36, "PBE0": 0.364, "ωB97M-V": 0.364, "Hartree–Fock": 0.368, "MP2": 0.364, "CCSD(T)": 0.366, "ZBL": 0.341, "Kr–C": 0.417, "Molière": 0.41}, "formulas'_errors_in_%_of_r²SCAN's_area": {"ZBL": -6.1, "Kr–C": 14.7, "Molière": 13.0}, "nuclear_stopping": {"Be on B": {"energy_in_the_laboratory_eV": 550, "eV_Å²": {"r²SCAN": 99.1, "ZBL": 93.1}}, "B on Be": {"energy_in_the_laboratory_eV": 660, "eV_Å²": {"r²SCAN": 119.0, "ZBL": 112.0}}}}, {"energy_eV": 1000, "area_Å²": {"r²SCAN": 0.114, "LDA": 0.114, "PBE0": 0.114, "ωB97M-V": 0.115, "Hartree–Fock": 0.115, "MP2": 0.115, "CCSD(T)": 0.115, "ZBL": 0.102, "Kr–C": 0.119, "Molière": 0.113}, "formulas'_errors_in_%_of_r²SCAN's_area": {"ZBL": -10.8, "Kr–C": 4.0, "Molière": -0.7}, "nuclear_stopping": {"Be on B": {"energy_in_the_laboratory_eV": 1834, "eV_Å²": {"r²SCAN": 104.0, "ZBL": 92.7}}, "B on Be": {"energy_in_the_laboratory_eV": 2199, "eV_Å²": {"r²SCAN": 125.0, "ZBL": 111.0}}}}, {"energy_eV": 3000, "area_Å²": {"r²SCAN": 0.0299, "LDA": 0.0298, "PBE0": 0.0299, "ωB97M-V": 0.0299, "Hartree–Fock": 0.03, "MP2": 0.0299, "CCSD(T)": 0.03, "ZBL": 0.0272, "Kr–C": 0.0308, "Molière": 0.0289}, "formulas'_errors_in_%_of_r²SCAN's_area": {"ZBL": -9.1, "Kr–C": 3.0, "Molière": -3.3}, "nuclear_stopping": {"Be on B": {"energy_in_the_laboratory_eV": 5501, "eV_Å²": {"r²SCAN": 81.5, "ZBL": 74.1}}, "B on Be": {"energy_in_the_laboratory_eV": 6598, "eV_Å²": {"r²SCAN": 97.8, "ZBL": 88.9}}}}]}, "electronic_states": {"about": "In r²SCAN. The screening is the energy as a share of the bare nuclei's repulsion. The spin is the excess of electrons with one spin over those with the other, or 2S. Where S² is well over S(S + 1), the determinant mixes several spin states, and its spin needn't be the true ground state's. Other methods' spins are given where their lowest configuration's differs. A dipole is positive if the second atom's end is. The next configuration's energy is over the lowest's, and is given only where one that was run lies within 1 eV. It has to differ in its numbers of σ, π, δ or φ electrons, or of doubly filled orbitals.", "values": [{"distance_Å": 0.05, "screening": 0.754, "electrons": "6 σ, 3 π", "spin": 1, "S²": 0.75, "highest_filled_level_eV": -10.74, "dipole_D": -0.03, "starts_tried": 4}, {"distance_Å": 0.07, "screening": 0.682, "electrons": "6 σ, 3 π", "spin": 1, "S²": 0.75, "highest_filled_level_eV": -10.52, "dipole_D": -0.06, "starts_tried": 5}, {"distance_Å": 0.1, "screening": 0.598, "electrons": "6 σ, 3 π", "spin": 1, "S²": 0.75, "highest_filled_level_eV": -10.03, "dipole_D": -0.12, "starts_tried": 5}, {"distance_Å": 0.125, "screening": 0.54, "electrons": "6 σ, 3 π", "spin": 1, "S²": 0.75, "highest_filled_level_eV": -9.65, "dipole_D": -0.18, "starts_tried": 5}, {"distance_Å": 0.15, "screening": 0.491, "electrons": "6 σ, 3 π", "spin": 1, "S²": 0.75, "highest_filled_level_eV": -9.36, "dipole_D": -0.25, "starts_tried": 5}, {"distance_Å": 0.2, "screening": 0.406, "electrons": "6 σ, 3 π", "spin": 1, "S²": 0.76, "highest_filled_level_eV": -9.09, "dipole_D": -0.38, "starts_tried": 5}, {"distance_Å": 0.25, "screening": 0.333, "electrons": "6 σ, 3 π", "spin": 1, "S²": 0.76, "highest_filled_level_eV": -9.04, "dipole_D": -0.51, "starts_tried": 5}, {"distance_Å": 0.3, "screening": 0.272, "electrons": "6 σ, 3 π", "spin": 1, "S²": 0.76, "highest_filled_level_eV": -9.02, "dipole_D": -0.65, "starts_tried": 6}, {"distance_Å": 0.35, "screening": 0.222, "electrons": "6 σ, 3 π", "spin": 1, "S²": 0.76, "highest_filled_level_eV": -8.97, "dipole_D": -0.78, "starts_tried": 6}, {"distance_Å": 0.4, "screening": 0.183, "electrons": "6 σ, 3 π", "spin": 1, "S²": 0.76, "highest_filled_level_eV": -8.87, "dipole_D": -0.93, "starts_tried": 6}, {"distance_Å": 0.45, "screening": 0.153, "electrons": "6 σ, 3 π", "spin": 1, "S²": 0.76, "highest_filled_level_eV": -8.74, "dipole_D": -1.08, "starts_tried": 6}, {"distance_Å": 0.5, "screening": 0.13, "electrons": "6 σ, 3 π", "spin": 1, "S²": 0.76, "highest_filled_level_eV": -8.57, "dipole_D": -1.23, "starts_tried": 6}, {"distance_Å": 0.6, "screening": 0.0976, "electrons": "6 σ, 3 π", "spin": 1, "S²": 0.76, "highest_filled_level_eV": -8.11, "dipole_D": -1.55, "starts_tried": 6}, {"distance_Å": 0.7, "screening": 0.077, "electrons": "6 σ, 3 π", "spin": 1, "S²": 0.77, "highest_filled_level_eV": -7.46, "dipole_D": -1.84, "starts_tried": 6}, {"distance_Å": 0.8, "screening": 0.0615, "electrons": "6 σ, 3 π", "spin": 1, "S²": 0.78, "highest_filled_level_eV": -6.64, "dipole_D": -2.01, "starts_tried": 8}, {"distance_Å": 0.9, "screening": 0.048, "electrons": "6 σ, 3 π", "spin": 1, "S²": 0.78, "highest_filled_level_eV": -5.82, "dipole_D": -2.01, "starts_tried": 8}, {"distance_Å": 1.0, "screening": 0.0359, "electrons": "6 σ, 3 π", "spin": 1, "S²": 0.77, "highest_filled_level_eV": -5.18, "dipole_D": -1.91, "next_configuration_eV": 0.47, "starts_tried": 9}, {"distance_Å": 1.1, "screening": 0.0241, "electrons": "7 σ, 2 π", "spin": 3, "S²": 3.76, "highest_filled_level_eV": -5.24, "dipole_D": -1.7, "spin_in_other_methods": {"ωB97M-V": 1}, "next_configuration_eV": 0.43, "starts_tried": 10}, {"distance_Å": 1.2, "screening": 0.0132, "electrons": "7 σ, 2 π", "spin": 3, "S²": 3.77, "highest_filled_level_eV": -5.44, "dipole_D": -2.03, "starts_tried": 10}, {"distance_Å": 1.3, "screening": 0.00486, "electrons": "7 σ, 2 π", "spin": 3, "S²": 3.77, "highest_filled_level_eV": -5.66, "dipole_D": -2.19, "starts_tried": 10}, {"distance_Å": 1.4, "screening": -0.0011, "electrons": "7 σ, 2 π", "spin": 3, "S²": 3.77, "highest_filled_level_eV": -5.49, "dipole_D": -2.26, "starts_tried": 11}, {"distance_Å": 1.5, "screening": -0.0051, "electrons": "7 σ, 2 π", "spin": 3, "S²": 3.77, "highest_filled_level_eV": -5.28, "dipole_D": -2.28, "next_configuration_eV": 0.78, "starts_tried": 11}]}, "convergence_with_the_basis": [{"distance_Å": 0.07, "r²SCAN_eV": {"double_zeta": 2809.1, "triple_zeta": 2807.8, "quadruple_zeta": 2807.6}, "triple_over_quadruple_in_%": 0.0}, {"distance_Å": 0.3, "r²SCAN_eV": {"double_zeta": 261.6, "triple_zeta": 261.0, "quadruple_zeta": 260.9}, "triple_over_quadruple_in_%": 0.0}, {"distance_Å": 0.7, "r²SCAN_eV": {"double_zeta": 32.23, "triple_zeta": 31.67, "quadruple_zeta": 31.65}, "triple_over_quadruple_in_%": 0.1}, {"distance_Å": 1.2, "r²SCAN_eV": {"double_zeta": 3.236, "triple_zeta": 3.159, "quadruple_zeta": 3.157}, "triple_over_quadruple_in_%": 0.1}], "against_VASP": {"about": "How close VASP's PAW files can come. These are other runs than those above: r²SCAN without spin and with Fermi smearing of 0.3 eV, for the pair and its atoms, so that both codes treat spin and occupations alike. The values are free energies. VASP had its PBE-made files, a cubic box of 11 Å and the stated cutoff. Its error is against PySCF with all electrons, and includes those of its frozen cores, its overlapping spheres, its cutoff and its box, and that of PySCF's basis. The box's reached 3.5% in tests with Cs, at 3 eV. VASP's error is given as a percentage only where the all-electron repulsion is over 3 eV. A null is a run that didn't converge or finish, as VASP's may not where its spheres overlap far.", "values": [{"distance_Å": 0.3, "all_electrons_eV": 261.4, "VASP_eV": {"Be and B at 400 eV": 170.3, "Be_sv and B at 400 eV": 305.0, "Be_sv_GW and B_h_GW at 900 eV": null}, "error_in_%": {"Be and B at 400 eV": -34.9, "Be_sv and B at 400 eV": 16.7}}, {"distance_Å": 0.35, "all_electrons_eV": 183.4, "VASP_eV": {"Be and B at 400 eV": 132.4, "Be_sv and B at 400 eV": 224.6, "Be_sv_GW and B_h_GW at 900 eV": null}, "error_in_%": {"Be and B at 400 eV": -27.8, "Be_sv and B at 400 eV": 22.5}}, {"distance_Å": 0.4, "all_electrons_eV": 132.4, "VASP_eV": {"Be and B at 400 eV": 104.9, "Be_sv and B at 400 eV": 166.6, "Be_sv_GW and B_h_GW at 900 eV": 76.14}, "error_in_%": {"Be and B at 400 eV": -20.8, "Be_sv and B at 400 eV": 25.8, "Be_sv_GW and B_h_GW at 900 eV": -42.5}}, {"distance_Å": 0.45, "all_electrons_eV": 98.3, "VASP_eV": {"Be and B at 400 eV": 84.38, "Be_sv and B at 400 eV": 124.2, "Be_sv_GW and B_h_GW at 900 eV": 66.88}, "error_in_%": {"Be and B at 400 eV": -14.2, "Be_sv and B at 400 eV": 26.3, "Be_sv_GW and B_h_GW at 900 eV": -32.0}}, {"distance_Å": 0.5, "all_electrons_eV": 75.01, "VASP_eV": {"Be and B at 400 eV": 68.79, "Be_sv and B at 400 eV": 93.16, "Be_sv_GW and B_h_GW at 900 eV": 58.25}, "error_in_%": {"Be and B at 400 eV": -8.3, "Be_sv and B at 400 eV": 24.2, "Be_sv_GW and B_h_GW at 900 eV": -22.3}}, {"distance_Å": 0.6, "all_electrons_eV": 47.1, "VASP_eV": {"Be and B at 400 eV": 47.41, "Be_sv and B at 400 eV": 54.03, "Be_sv_GW and B_h_GW at 900 eV": 43.5}, "error_in_%": {"Be and B at 400 eV": 0.7, "Be_sv and B at 400 eV": 14.7, "Be_sv_GW and B_h_GW at 900 eV": -7.6}}, {"distance_Å": 0.7, "all_electrons_eV": 31.9, "VASP_eV": {"Be and B at 400 eV": 33.72, "Be_sv and B at 400 eV": 33.37, "Be_sv_GW and B_h_GW at 900 eV": 31.49}, "error_in_%": {"Be and B at 400 eV": 5.7, "Be_sv and B at 400 eV": 4.6, "Be_sv_GW and B_h_GW at 900 eV": -1.3}}, {"distance_Å": 0.8, "all_electrons_eV": 22.3, "VASP_eV": {"Be and B at 400 eV": 23.64, "Be_sv and B at 400 eV": 22.08, "Be_sv_GW and B_h_GW at 900 eV": 22.37}, "error_in_%": {"Be and B at 400 eV": 6.0, "Be_sv and B at 400 eV": -1.0, "Be_sv_GW and B_h_GW at 900 eV": 0.3}}, {"distance_Å": 0.9, "all_electrons_eV": 15.42, "VASP_eV": {"Be and B at 400 eV": 16.13, "Be_sv and B at 400 eV": 15.26, "Be_sv_GW and B_h_GW at 900 eV": 15.49}, "error_in_%": {"Be and B at 400 eV": 4.6, "Be_sv and B at 400 eV": -1.0, "Be_sv_GW and B_h_GW at 900 eV": 0.5}}, {"distance_Å": 1.0, "all_electrons_eV": 10.32, "VASP_eV": {"Be and B at 400 eV": 10.66, "Be_sv and B at 400 eV": 10.43, "Be_sv_GW and B_h_GW at 900 eV": 10.36}, "error_in_%": {"Be and B at 400 eV": 3.3, "Be_sv and B at 400 eV": 1.1, "Be_sv_GW and B_h_GW at 900 eV": 0.4}}, {"distance_Å": 1.1, "all_electrons_eV": 6.645, "VASP_eV": {"Be and B at 400 eV": 6.79, "Be_sv and B at 400 eV": 6.804, "Be_sv_GW and B_h_GW at 900 eV": 6.675}, "error_in_%": {"Be and B at 400 eV": 2.2, "Be_sv and B at 400 eV": 2.4, "Be_sv_GW and B_h_GW at 900 eV": 0.5}}, {"distance_Å": 1.2, "all_electrons_eV": 4.075, "VASP_eV": {"Be and B at 400 eV": 4.125, "Be_sv and B at 400 eV": 4.171, "Be_sv_GW and B_h_GW at 900 eV": 4.101}, "error_in_%": {"Be and B at 400 eV": 1.2, "Be_sv and B at 400 eV": 2.3, "Be_sv_GW and B_h_GW at 900 eV": 0.6}}, {"distance_Å": 1.3, "all_electrons_eV": 2.221, "VASP_eV": {"Be and B at 400 eV": 2.229, "Be_sv and B at 400 eV": 2.265, "Be_sv_GW and B_h_GW at 900 eV": 2.24}}, {"distance_Å": 1.4, "all_electrons_eV": 0.888, "VASP_eV": {"Be and B at 400 eV": 0.883, "Be_sv and B at 400 eV": 0.913, "Be_sv_GW and B_h_GW at 900 eV": 0.905}}]}, "run_times": ["a free atom's levels in PySCF, in r²SCAN and then Hartree–Fock, to choose its frozen core, 2 runs (1 atoms): 2 s each on 16 vCPUs (AMD EPYC).", "all-electron runs of a free atom in PySCF: a search of its configurations in r²SCAN, and then LDA, PBE0, ωB97M-V, Hartree–Fock, MP2 and CCSD(T), 2 runs (1 atoms): 6 to 8 s each on 16 vCPUs (AMD EPYC).", "all-electron runs of the pair at each distance in PySCF: a search of its configurations in r²SCAN, and then LDA, PBE0, ωB97M-V, Hartree–Fock, MP2 and CCSD(T) (2 atoms): 169 s on 16 vCPUs (AMD EPYC).", "a search of the pair's configurations, in all-electron Hartree–Fock in PySCF (2 atoms): 24 s on 16 vCPUs (AMD EPYC).", "all-electron r²SCAN single points without spin in PySCF, of the pair and its atoms (2 atoms): 14 s on 16 vCPUs (Intel Xeon)."]}